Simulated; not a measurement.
{"title": "Ligand's removal by a reducing agent's fragment, on bare W(110): first SiF₄ dissociates at its bond to F; and in this step the two parts join again and leave", "sort": "ligand's removal by a reducing agent's fragment", "process": "Steps of this sort occur in the reducing step of a metal's deposition. These molecules and this surface are one of many combinations that were calculated for comparison, and need not be a working process.", "equation": "F* + SiF₃* → SiF₄", "notation": "A star marks what is bound to the surface.", "surface": "bare W(110), carrying the product of SiF₄ → SiF₃* + F*. Its Si atom is bonded to three W of the face's own", "molecules": ["SiF₄, silicon tetrafluoride"], "series": [{"series": "on several surfaces: first SiF₄ dissociates at its bond to F; and in this step the two parts join again and leave", "what_changes": "the surface", "here": "bare W(110)"}, {"series": "on bare W(110): first a precursor of Si dissociates at its bond to F; and in this step the two parts join again and leave", "what_changes": "the rest of the precursor", "here": "SiF₄"}], "method": {"slab": "The slab was cut from the bulk crystal, with 4 atomic layers. The lowest 2 are held at the bulk's places. The cell has r²SCAN+rVV10's own lattice constants. For this record DFT relaxed all but the 32 held atoms of the slab's 69 (W₆₄SiF₄), in a periodic cell of 10.95 by 10.95 Å at 109° (1.13 nm²) that is 22.5 Å high.", "dft": "Plane-wave PAW DFT in our DFT code, with a cutoff of 570 eV (around which the plane waves fade out), a 3×3 mesh of k-points centred on Γ, Gaussian smearing of 0.2 eV and a dipole correction. Each gas is one molecule in a box, at the same cutoff. Structures were converged on r²SCAN+rVV10's own forces, to 0.03 eV/Å unless a doubt says otherwise, by our optimiser, in which a learned potential only chooses the next point. Each energy is then a single point with a search for lower electronic states, magnetic ones included. The values in rev-vdW-DF2 and RPBE are such single points on r²SCAN+rVV10's structures, and not those methods' own minima or saddles. RPBE has no dispersion term, so can put a state that dispersion binds, as it does a large adsorbed molecule, far too high.", "search": "Paths were searched with the potential PET-MAD (PET-MAD-S 1.6, learned from r²SCAN without spin), with D3(BJ) added. From 1 choice of reacting atoms it relaxed 191 poses with the bonds half made, tried to climb from 4 of them to saddles, and drove the bonds from 20 other starts, and found 16 paths, repeats included. A second learned potential made 117 further searches for saddles. 7 of the lowest paths were then tried in DFT. The record gives one that runs downhill from the gas if there is one, and otherwise the lowest, preferring those without side reactions. Each saddle has a negative curvature in DFT, and was followed down on both sides. A lower path, or another reaction altogether, may exist.", "zero_point_terms": "They are harmonic, from the vibrations of 10 atoms at and around the reacting bonds, with all the others held. Each is for r²SCAN+rVV10's own states, and needn't suit a method whose value is between others.", "warnings": "The optimiser's points go through the program's interface for dynamics, which can warn of a trajectory's energy whenever the search jumps to an unrelated structure. A real change of electronic state at a given structure shows against its single point, and is then listed as a doubt."}, "known_errors": ["This sort of step hasn't been checked against measurements. Where 17 of our saddles' energies from the gas were set against experiments, mostly for small molecules on silicon and metals, r²SCAN+rVV10 was off by 0.38 eV on average (70% of their mean size), and too low in 16. On the same structures the error was 0.30 eV (55%) in rev-vdW-DF2, 0.28 eV (51%) in RPBE.", "In 97 random steps of this kind, searched with one potential, a second search with twice the tries found a path more than 0.1 eV lower, or one with no barrier, in 16, where barriers averaged 0.9 eV. Three slower ones hadn't ended, and neither search can find a mechanism that wasn't among its routes.", "On our structures, mostly of non-metals, VASP's single points repeated 133 of r²SCAN+rVV10's barriers to 0.008 eV on average (1% of their mean size), and 159 reaction energies to 0.012 eV (1%). A finer k-mesh moved such values by under 0.01 eV on average (under 1%), and by 0.17 eV at most.", "Energies are electronic ones, extrapolated to no smearing, with no zero-point, thermal or entropy terms and no spin–orbit coupling. They hold for this slab and coverage, and the slab's size wasn't varied for this case."], "doubts": ["Some of these results are doubtful; see the notes after them."], "reacting_bonds": {"site_and_mechanism": "from neighbouring sites", "bonds_to_form": ["Si65–F67"], "bonds_free_to_break_or_stay": ["Si65–W51", "Si65–W62", "Si65–W63", "F67–W52", "F67–W64", "F66–W63", "F69–W62"]}, "outcome": "One saddle was found on the path. The path's largest rise is from the surface before the step to the products apart.", "values": [{"quantity": "barrier, for a part of the step", "definition": "The energy of the saddle less that of the surface before the step.", "eV": {"r²SCAN+rVV10": 0.67, "rev-vdW-DF2": 0.63, "RPBE": 0.64}, "agreement": "The slab's 2 methods with dispersion span 0.04 eV, or 6% of r²SCAN+rVV10's value.", "zero_point_term_to_add_eV": {"r²SCAN+rVV10": -0.01}}, {"quantity": "reverse barrier, for a part of the step", "definition": "The energy of the saddle less that of intermediate 2.", "eV": {"r²SCAN+rVV10": 0.5, "rev-vdW-DF2": 0.51, "RPBE": 0.6}, "agreement": "The slab's 2 methods with dispersion span 0.01 eV, or 2% of r²SCAN+rVV10's value.", "zero_point_term_to_add_eV": {"r²SCAN+rVV10": -0.02}}, {"quantity": "largest rise", "definition": "Each method's own largest rise from one state to a later one, between the reactants and the products, among the states that it calculated. In r²SCAN+rVV10 it's from the surface before the step to the products apart.", "eV": {"r²SCAN+rVV10": 1.34, "rev-vdW-DF2": 1.04, "RPBE": 0.64}, "agreement": "The slab's 2 methods with dispersion span 0.30 eV, or 22% of r²SCAN+rVV10's value.", "zero_point_term_to_add_eV": {"r²SCAN+rVV10": 0.03}}, {"quantity": "reaction energy", "definition": "The energy of the products apart less that of the surface before the step. It's negative where the step releases energy. The surface after was relaxed from this path's end, and may not be in its lowest form.", "eV": {"r²SCAN+rVV10": 1.34, "rev-vdW-DF2": 1.04, "RPBE": 0.13}, "agreement": "The slab's 2 methods with dispersion agree on the sign, and span 0.30 eV, or 22% of r²SCAN+rVV10's value. RPBE, without dispersion, has the same sign as r²SCAN+rVV10.", "zero_point_term_to_add_eV": {"r²SCAN+rVV10": 0.03}}, {"quantity": "reaction energy before anything leaves", "definition": "The energy of the path's end less that of the surface before the step.", "eV": {"r²SCAN+rVV10": 0.41, "rev-vdW-DF2": 0.35, "RPBE": 0.41}, "agreement": "The slab's 2 methods with dispersion agree on the sign, and span 0.06 eV, or 15% of r²SCAN+rVV10's value. RPBE, without dispersion, has the same sign as r²SCAN+rVV10.", "zero_point_term_to_add_eV": {"r²SCAN+rVV10": 0.0}}, {"quantity": "desorption energy of what leaves", "definition": "The energy of the products apart less that of the path's end. It includes the surface's relaxation afterwards, and no barrier to it was searched for.", "eV": {"r²SCAN+rVV10": 0.92, "rev-vdW-DF2": 0.69, "RPBE": -0.27}, "agreement": "The slab's 2 methods with dispersion agree on the sign, and span 0.23 eV, or 25% of r²SCAN+rVV10's value. RPBE, without dispersion, has the opposite sign to r²SCAN+rVV10.", "zero_point_term_to_add_eV": {"r²SCAN+rVV10": 0.03}}], "notes": ["Where two minima follow each other on the path, the saddle between them wasn't located. They can differ in conformation or in bonding.", "A separate search over sites and conformers found no product of this equation alone that lies more than 0.05 eV below this path's.", "No rate is given, since the barrier or the vibrations that were calculated don't support one."], "states": {"about": "All of these are r²SCAN+rVV10's, unless a key names another method. An atom's number is its place in the cell, and a bonded neighbour is any atom within about 1.3 times the sum of the covalent radii, which at a saddle can be a mere contact. Energies count from the surface before the step, with any arriving gas far away. An imaginary wavenumber is from DFT's curvature along a direction that the optimiser's model gave, so its size is a lower limit. Where a molecule has no bound empty level, its LUMO is a state of its box. A d band's centre is taken from 10 eV below the Fermi level to 5 eV above. The dipole is the whole cell's, and is positive where its positive end is on top.", "in_order": [{"state": "the surface before the step", "is": "a minimum", "energy_eV": 0.0, "lengths_Å": {"Si65–F67": 3.55, "Si65–W51": 2.47, "Si65–W62": 2.98, "Si65–W63": 2.86, "F67–W52": 2.1, "F67–W64": 2.14, "F66–W63": 2.31, "F69–W62": 2.31}, "bonded_neighbours_Å": {"W51": "Si65 2.47, 10 W at 2.71 to 3.16", "W52": "F67 2.10, 10 W at 2.69 to 3.22", "W62": "F69 2.31, 10 W at 2.71 to 3.16", "W63": "F66 2.31, 10 W at 2.66 to 3.22", "W64": "F67 2.14, 10 W at 2.69 to 3.21", "Si65": "F68 1.58, F66 1.68, F69 1.68, W51 2.47", "F66": "Si65 1.68, W63 2.31", "F67": "W52 2.10, W64 2.14", "F69": "Si65 1.68, W62 2.31"}, "bader_charges_e": {"W51": 0.01, "W52": 0.26, "W62": 0.2, "W63": 0.2, "W64": 0.24, "Si65": 1.99, "F66": -0.86, "F67": -0.72, "F69": -0.87}, "work_function_eV": 5.31, "d_band_centres_from_the_fermi_level_eV": {"W51": -0.4, "W52": -0.26, "W62": -0.25, "W63": -0.32, "W64": -0.25}, "dipole_e_Å": -0.14}, {"state": "the path's start", "is": "a minimum", "energy_eV": 0.0, "lengths_Å": {"Si65–F67": 3.55, "Si65–W51": 2.47, "Si65–W62": 2.98, "Si65–W63": 2.86, "F67–W52": 2.11, "F67–W64": 2.13, "F66–W63": 2.31, "F69–W62": 2.31}}, {"state": "intermediate 1", "is": "a minimum", "energy_eV": 0.13, "lengths_Å": {"Si65–F67": 3.14, "Si65–W51": 2.5, "Si65–W62": 3.58, "Si65–W63": 2.97, "F67–W52": 2.11, "F67–W64": 2.13, "F66–W63": 2.25, "F69–W62": 3.57}}, {"state": "the saddle", "is": "a saddle", "energy_eV": 0.67, "lengths_Å": {"Si65–F67": 2.22, "Si65–W51": 2.76, "Si65–W62": 4.49, "Si65–W63": 3.07, "F67–W52": 2.43, "F67–W64": 2.08, "F66–W63": 2.38, "F69–W62": 3.97}, "angles_deg": {"W51–Si65–F67": 115, "W62–Si65–F67": 112, "W63–Si65–F67": 76, "W52–F67–Si65": 67, "W64–F67–Si65": 119}, "imaginary_wavenumber_per_cm": 29, "bonded_neighbours_Å": {"W51": "F69 2.39, 10 W at 2.69 to 3.18, Si65 2.76", "W52": "F67 2.43, Si65 2.57, 10 W at 2.71 to 3.21", "W62": "10 W at 2.65 to 3.18", "W63": "F66 2.38, 10 W at 2.68 to 3.21", "W64": "F67 2.08, 10 W at 2.69 to 3.19", "Si65": "F68 1.58, F69 1.65, F66 1.66, F67 2.22, W52 2.57, W51 2.76", "F66": "Si65 1.66, W63 2.38", "F67": "W64 2.08, W52 2.43, Si65 2.22", "F69": "Si65 1.65, W51 2.39"}, "bader_charges_e": {"W51": 0.19, "W52": 0.14, "W62": -0.04, "W63": 0.16, "W64": 0.28, "Si65": 2.17, "F66": -0.86, "F67": -0.75, "F69": -0.87}, "work_function_eV": 5.25, "dipole_e_Å": -0.1, "other_bonds_since_the_reactants": "W52–Si65 formed"}, {"state": "intermediate 2", "is": "a minimum", "energy_eV": 0.17, "lengths_Å": {"Si65–F67": 2.99, "Si65–W51": 2.86, "Si65–W62": 4.61, "Si65–W63": 3.02, "F67–W52": 3.65, "F67–W64": 1.89, "F66–W63": 2.28, "F69–W62": 4.04}, "bonded_neighbours_Å": {"W51": "F69 2.31, 10 W at 2.70 to 3.19", "W52": "Si65 2.49, 10 W at 2.69 to 3.19", "W62": "10 W at 2.66 to 3.18", "W63": "F66 2.28, 10 W at 2.70 to 3.19", "W64": "F67 1.89, 10 W at 2.73 to 3.28", "Si65": "F68 1.58, F69 1.68, F66 1.69, W52 2.49", "F66": "Si65 1.69, W63 2.28", "F67": "W64 1.89", "F69": "Si65 1.68, W51 2.31"}, "bader_charges_e": {"W51": 0.2, "W52": 0.03, "W62": -0.04, "W63": 0.21, "W64": 0.54, "Si65": 2.01, "F66": -0.86, "F67": -0.66, "F69": -0.87}, "work_function_eV": 5.37, "dipole_e_Å": -0.18, "other_bonds_since_the_reactants": "W51–F69 and W52–Si65 formed"}, {"state": "the path's end", "is": "a minimum", "energy_eV": 0.41, "lengths_Å": {"Si65–F67": 1.85, "Si65–W51": 3.09, "Si65–W62": 4.72, "Si65–W63": 2.94, "F67–W52": 3.24, "F67–W64": 2.12, "F66–W63": 2.21, "F69–W62": 3.99}, "bonded_neighbours_Å": {"W51": "F69 2.12, 10 W at 2.70 to 3.21", "W52": "Si65 2.55, 10 W at 2.70 to 3.26", "W62": "10 W at 2.65 to 3.21", "W63": "F66 2.21, 10 W at 2.68 to 3.26", "W64": "F67 2.12, 10 W at 2.70 to 3.21", "Si65": "F68 1.58, F66 1.70, F69 1.84, F67 1.85, W52 2.55", "F66": "Si65 1.70, W63 2.21", "F67": "Si65 1.85, W64 2.12", "F69": "Si65 1.84, W51 2.12"}, "bader_charges_e": {"W51": 0.32, "W52": 0.03, "W62": -0.04, "W63": 0.21, "W64": 0.33, "Si65": 2.18, "F66": -0.84, "F67": -0.82, "F69": -0.82}, "work_function_eV": 5.41, "dipole_e_Å": -0.21, "other_bonds_since_the_reactants": "W51–F69 and W52–Si65 formed"}, {"state": "the surface after the step", "is": "a minimum", "bonded_neighbours_Å": {"W51": "10 W at 2.68 to 3.16", "W52": "10 W at 2.68 to 3.16", "W62": "10 W at 2.68 to 3.16", "W63": "10 W at 2.68 to 3.16", "W64": "10 W at 2.68 to 3.16"}, "bader_charges_e": {"W51": -0.06, "W52": -0.06, "W62": -0.06, "W63": -0.06, "W64": -0.06}, "work_function_eV": 4.99, "dipole_e_Å": 0.06}, {"state": "the leaving gas", "is": "a molecule of SiF₄", "lengths_Å": {"Si65–F67": 1.56}, "bonded_neighbours_Å": {"Si65": "F68 1.56, F69 1.56, F67 1.56, F66 1.56", "F66": "Si65 1.56", "F67": "Si65 1.56", "F69": "Si65 1.56"}, "bader_charges_e": {"Si65": 3.4, "F66": -0.85, "F67": -0.85, "F69": -0.85}, "homo_lumo_gap_eV": {"r²SCAN+rVV10": 10.54}}]}, "structures": {"about": "Positions in Å of the reacting groups and the atoms that hold them, with the vacuum along +z. The slab is periodic in its plane, so two bonded atoms may be printed a cell apart. The minima and saddles are r²SCAN+rVV10's.", "the path's start": "W51 5.47 -0.01 12.67; W52 4.59 2.56 12.71; W62 3.66 -2.60 12.67; W63 2.67 -0.03 12.65; W64 1.81 2.62 12.70; Si65 4.43 -0.67 14.81; F66 2.88 -0.05 14.95; F67 3.21 2.62 14.31; F68 4.99 -0.44 16.27; F69 3.92 -2.27 14.94", "the saddle": "W51 5.51 -0.02 12.66; W52 4.58 2.57 12.73; W62 3.65 -2.60 12.62; W63 2.71 -0.04 12.67; W64 1.79 2.63 12.71; Si65 4.42 1.18 14.90; F66 3.04 0.28 15.00; F67 2.89 2.74 14.47; F68 4.54 1.85 16.32; F69 5.49 -0.07 15.05", "the path's end": "W51 5.52 -0.01 12.76; W52 4.59 2.62 12.65; W62 3.64 -2.61 12.62; W63 2.71 -0.04 12.65; W64 1.80 2.62 12.77; Si65 3.84 1.55 14.84; F66 2.86 0.17 14.85; F67 2.21 2.43 14.83; F68 4.08 1.90 16.36; F69 5.20 0.31 14.84"}, "notes_on_the_results": {"doubts": ["At the path's end the leaving molecule's central atom is still bonded to the metal. Its release may have a saddle of its own, which wasn't sought, so the largest rise may be too low."]}, "run_times": ["search for the lowest product with the learned potential PET-MAD and D3(BJ), 2 runs (69 atoms): 76 to 223 s each on 16 vCPUs (AMD EPYC).", "first guesses at the step's saddles with the learned potential PET-MAD and D3(BJ), 2 runs (69 atoms): 190 to 195 s each on 16 vCPUs (AMD EPYC, Intel Xeon).", "relaxations with a learned potential, and not DFT, 2 runs (64 to 69 atoms): 2 to 65 s each on one shared H100.", "checks of the proposed structures with the learned potential PET-MAD and D3(BJ), 3 runs (69 atoms): 16 to 108 s each on 8 vCPUs (AMD EPYC, Intel Xeon).", "r²SCAN+rVV10 relaxation in our DFT code, with the learned potential PET-MAD choosing the steps, 9 runs (64 to 69 atoms): 127 to 379 s each on 16 vCPUs (AMD EPYC, Intel Xeon, Intel Xeon 6975P-C).", "r²SCAN+rVV10 single point in our DFT code, with a search for lower electronic states, 14 runs (64 to 69 atoms): 515 to 2,418 s each on 16 vCPUs (AMD EPYC, Intel Xeon).", "r²SCAN+rVV10 relaxation of a molecule in our DFT code, with the learned potential PET-MAD choosing the steps, 2 runs (5 atoms): 48 to 73 s each on 8 vCPUs (Intel Xeon).", "r²SCAN+rVV10 single point of a molecule in our DFT code, with a search for lower electronic states, 2 runs (5 atoms): 33 to 42 s each on 8 vCPUs (AMD EPYC 9755, Intel Xeon).", "search for the step's paths with the learned potential PET-MAD and D3(BJ) (69 atoms): 1,717 s on 16 vCPUs (AMD EPYC).", "searches for saddles and their ends with a learned potential, and not DFT, 3 runs (69 atoms): 5 to 82 s each on one shared H100.", "turning groups about their bonds, with no energies: 2 s on 4 vCPUs (AMD EPYC).", "r²SCAN+rVV10 search for saddles and their ends in our DFT code, with the learned potential PET-MAD choosing the steps (69 atoms): 19,507 s on 16 vCPUs (AMD EPYC).", "rev-vdW-DF2 single point of a molecule in our DFT code, with a search for lower electronic states (5 atoms): 14 s on 8 vCPUs (AMD EPYC).", "RPBE single point of a molecule in our DFT code, with a search for lower electronic states (5 atoms): 12 s on 8 vCPUs (AMD EPYC 9755).", "rev-vdW-DF2 single point in our DFT code, with a search for lower electronic states, 2 runs (69 atoms): 535 to 819 s each on 16 vCPUs (Intel Xeon).", "RPBE single point in our DFT code, with a search for lower electronic states, 2 runs (69 atoms): 284 to 384 s each on 16 vCPUs (AMD EPYC).", "rev-vdW-DF2 single points on 3 structures in our DFT code, with a search for lower electronic states (69 atoms): 995 s on 16 vCPUs (AMD EPYC).", "RPBE single points on 3 structures in our DFT code, with a search for lower electronic states (69 atoms): 1,829 s on 16 vCPUs (Intel Xeon).", "r²SCAN+rVV10 force constants by finite differences in our DFT code, 5 runs (64 to 69 atoms): 1,628 to 5,329 s each on 16 vCPUs (AMD EPYC, Intel Xeon, Intel Xeon Platinum 8488C).", "r²SCAN+rVV10 force constants by finite differences in our DFT code (5 atoms): 158 s on 8 vCPUs (AMD EPYC 9755)."]}